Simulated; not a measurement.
{"material": "amorphous Ta₀.₈Ti₀.₂O₂.₀₆N₀.₂₃ on 4H-SiC", "family": "amorphous insulators on GaN and silicon carbide", "design": {"channel": "4H-SiC", "host": "Ta", "guest": "Ti", "share": 0.2, "nitrogen": 0.1}, "what": "one periodic stack of amorphous Ta₀.₈Ti₀.₂O₂.₀₆N₀.₂₃ and 4H-SiC(0001), with two interfaces", "formula": "Ta24Ti6C120H24N8O72Si120", "method": "Quenched from the melt with the learned potential PET-MAD, and partly relaxed in r²SCAN with the channel's inner planes held. The barriers use this stack's line-up, HSE06 edges for the channel, and dielectric-dependent PBE0 edges for the vibrating glass. The channel is two mirrored halves, whose backs are capped with hydrogen and face each other across a gap.", "check_against_measurements": {"summary": "Barriers for holes were compared with 18 photoemission values from three groups, mostly of simple oxides on GaN. A change of insulator within one group's values was 0.63 eV off, against 1.03 eV for predicting no change, but among the metal oxides alone it was hardly better than predicting no change. Barriers for electrons failed the same check (1.6 eV off, no better than no change), and oxynitrides, the interface's own dipole and the other properties are unchecked.", "properties": {"barrier for holes": {"bar": "missed, with an error in a change of 0.63 eV, where 0.5 was allowed and predicting no change gives 1.03", "least_change_taken_as_resolved": "0.65 eV"}}, "failed": {"barrier for electrons": "an error in a change of 1.63 eV, against a bar of 0.50 and 1.60 for predicting no change"}}, "known_limit": "Against 12 measured cases on GaN and SiC, ten of this method's conduction edges were within about 0.8 eV, as often high as low. MgO's was about 3 eV too low, and that of an oxide of Al and Ti 1.5 eV too high. So a change in the barrier for electrons between insulators was no better than predicting none.", "caveats": ["By our own rule, a cell is partly crystallised if its cations' strongest Bragg peak is over half a perfect crystal's. Glassy ones have 0.15 to 0.4 of it, and some lie between.", "The hybrid's gaps of these glasses can miss those of real films by about 2 eV either way. Silica's is 9.9 eV against a measured 8.9 (Afanas'ev and Stesmans, 2000), and MgO's barriers on GaN are 2.3 eV for holes and 0.1 for electrons, against a measured 1.2 and 2.8 (Supardan and colleagues, 2019)."], "quench_ps": 13.8, "partly_crystallised": false, "strongest_bragg_peak_of_the_cations": 0.292, "barriers_ev": {"electrons": 0.192, "holes": 1.416}, "r2scan_gap_at_one_k_point_ev": 2.246, "largest_force_left_ev_angstrom": 0.445, "structure_from_learned_potential": {"lattice_angstrom": [[9.228, 5.328, 0.0], [-9.228, 5.328, 0.0], [0.0, 0.0, 46.07]], "sites_fractional": [["Si", 0.0028, 0.5084, 0.5956], ["Si", 0.1698, 0.8374, 0.5946], ["Si", 0.9978, 0.0017, 0.5939], ["Si", 0.1591, 0.3271, 0.5964], ["Si", 0.3335, 0.6699, 0.5944], ["Si", 0.3318, 0.1703, 0.5939], ["Si", 0.4997, 0.4995, 0.596], ["Si", 0.667, 0.8343, 0.597], ["Si", 0.5003, 0.0091, 0.596], ["Si", 0.6711, 0.3417, 0.5941], ["Si", 0.8348, 0.6692, 0.5926], ["Si", 0.8278, 0.1718, 0.5969], ["C", 0.1677, 0.6703, 0.5806], ["C", 0.3334, 0.004, 0.5809], ["C", 0.1649, 0.1677, 0.5805], ["C", 0.3308, 0.4983, 0.5831], ["C", 0.5014, 0.8389, 0.5826], ["C", 0.5008, 0.336, 0.5812], ["C", 0.6644, 0.667, 0.5815], ["C", 0.8311, 0.0042, 0.5823], ["C", 0.6657, 0.1716, 0.5811], ["C", 0.8367, 0.5033, 0.58], ["C", 0.0023, 0.8373, 0.5808], ["C", 0.9981, 0.337, 0.5829], ["Si", 0.1665, 0.6671, 0.5401], ["Si", 0.3335, 0.0006, 0.5402], ["Si", 0.1662, 0.1669, 0.54], ["Si", 0.3327, 0.4992, 0.5411], ["Si", 0.5007, 0.8349, 0.541], ["Si", 0.5003, 0.3339, 0.5402], ["Si", 0.6655, 0.6665, 0.5405], ["Si", 0.8324, 0.0009, 0.5409], ["Si", 0.6665, 0.1672, 0.5404], ["Si", 0.8341, 0.5, 0.5397], ["Si", 0.0008, 0.8343, 0.54], ["Si", 0.9995, 0.3339, 0.5411], ["C", 0.1667, 0.5, 0.5266], ["C", 0.3333, 0.8333, 0.5266], ["C", 0.1667, 1.0, 0.5266], ["C", 0.3333, 0.3333, 0.5266], ["C", 0.5, 0.6667, 0.5266], ["C", 0.5, 0.1667, 0.5266], ["C", 0.6667, 0.5, 0.5266], ["C", 0.8333, 0.8333, 0.5266], ["C", 0.6667, 1.0, 0.5266], ["C", 0.8333, 0.3333, 0.5266], ["C", 0.0, 0.6667, 0.5266], ["C", 0.0, 0.1667, 0.5266], ["Si", 0.1667, 0.5, 0.4855], ["Si", 0.3333, 0.8333, 0.4855], ["Si", 0.1667, 1.0, 0.4855], ["Si", 0.3333, 0.3333, 0.4855], ["Si", 0.5, 0.6667, 0.4855], ["Si", 0.5, 0.1667, 0.4855], ["Si", 0.6667, 0.5, 0.4855], ["Si", 0.8333, 0.8333, 0.4855], ["Si", 0.6667, 1.0, 0.4855], ["Si", 0.8333, 0.3333, 0.4855], ["Si", 0.0, 0.6667, 0.4855], ["Si", 0.0, 0.1667, 0.4855], ["C", 0.1667, 0.6667, 0.4718], ["C", 0.3333, 0.0, 0.4718], ["C", 0.1667, 0.1667, 0.4718], ["C", 0.3333, 0.5, 0.4718], ["C", 0.5, 0.8333, 0.4718], ["C", 0.5, 0.3333, 0.4718], ["C", 0.6667, 0.6667, 0.4718], ["C", 0.8333, 0.0, 0.4718], ["C", 0.6667, 0.1667, 0.4718], ["C", 0.8333, 0.5, 0.4718], ["C", 0.0, 0.8333, 0.4718], ["C", 0.0, 0.3333, 0.4718], ["Si", 0.1667, 0.6667, 0.4309], ["Si", 0.3333, 0.0, 0.4309], ["Si", 0.1667, 0.1667, 0.4309], ["Si", 0.3333, 0.5, 0.4309], ["Si", 0.5, 0.8333, 0.4309], ["Si", 0.5, 0.3333, 0.4309], ["Si", 0.6667, 0.6667, 0.4309], ["Si", 0.8333, 0.0, 0.4309], ["Si", 0.6667, 0.1667, 0.4309], ["Si", 0.8333, 0.5, 0.4309], ["Si", 0.0, 0.8333, 0.4309], ["Si", 0.0, 0.3333, 0.4309], ["C", 1.0, 0.5, 0.4173], ["C", 0.1667, 0.8333, 0.4173], ["C", 0.0, 0.0, 0.4173], ["C", 0.1667, 0.3333, 0.4173], ["C", 0.3333, 0.6667, 0.4173], ["C", 0.3333, 0.1667, 0.4173], ["C", 0.5, 0.5, 0.4173], ["C", 0.6667, 0.8333, 0.4173], ["C", 0.5, 1.0, 0.4173], ["C", 0.6667, 0.3333, 0.4173], ["C", 0.8333, 0.6667, 0.4173], ["C", 0.8333, 0.1667, 0.4173], ["Si", 1.0, 0.5, 0.3762], ["Si", 0.1667, 0.8333, 0.3762], ["Si", 0.0, 0.0, 0.3762], ["Si", 0.1667, 0.3333, 0.3762], ["Si", 0.3333, 0.6667, 0.3762], ["Si", 0.3333, 0.1667, 0.3762], ["Si", 0.5, 0.5, 0.3762], ["Si", 0.6667, 0.8333, 0.3762], ["Si", 0.5, 1.0, 0.3762], ["Si", 0.6667, 0.3333, 0.3762], ["Si", 0.8333, 0.6667, 0.3762], ["Si", 0.8333, 0.1667, 0.3762], ["C", 0.1667, 0.6667, 0.3625], ["C", 0.3333, 0.0, 0.3625], ["C", 0.1667, 0.1667, 0.3625], ["C", 0.3333, 0.5, 0.3625], ["C", 0.5, 0.8333, 0.3625], ["C", 0.5, 0.3333, 0.3625], ["C", 0.6667, 0.6667, 0.3625], ["C", 0.8333, 0.0, 0.3625], ["C", 0.6667, 0.1667, 0.3625], ["C", 0.8333, 0.5, 0.3625], ["C", 0.0, 0.8333, 0.3625], ["C", 0.0, 0.3333, 0.3625], ["H", 0.1667, 0.6667, 0.3393], ["H", 0.3333, 0.0, 0.3393], ["H", 0.1667, 0.1667, 0.3393], ["H", 0.3333, 0.5, 0.3393], ["H", 0.5, 0.8333, 0.3393], ["H", 0.5, 0.3333, 0.3393], ["H", 0.6667, 0.6667, 0.3393], ["H", 0.8333, 0.0, 0.3393], ["H", 0.6667, 0.1667, 0.3393], ["H", 0.8333, 0.5, 0.3393], ["H", 0.0, 0.8333, 0.3393], ["H", 0.0, 0.3333, 0.3393], ["Si", 0.9946, 0.4979, 0.9991], ["Si", 0.1655, 0.833, 0.0011], ["Si", 0.0057, 0.0021, 0.9989], ["Si", 0.1666, 0.3286, 0.9984], ["Si", 0.3327, 0.6664, 0.0], ["Si", 0.3335, 0.1681, 0.0012], ["Si", 0.5013, 0.5, 0.0016], ["Si", 0.6666, 0.8344, 0.9996], ["Si", 0.4998, 0.0018, 0.0023], ["Si", 0.6633, 0.3352, 0.0011], ["Si", 0.8334, 0.6718, 0.9979], ["Si", 0.8336, 0.1715, 0.9988], ["C", 0.1647, 0.6643, 0.0131], ["C", 0.3325, 0.0001, 0.0145], ["C", 0.1665, 0.1665, 0.0144], ["C", 0.332, 0.4995, 0.0125], ["C", 0.4999, 0.8332, 0.0138], ["C", 0.4991, 0.3336, 0.0151], ["C", 0.6673, 0.6693, 0.0135], ["C", 0.8353, 0.0027, 0.0116], ["C", 0.6668, 0.1687, 0.0138], ["C", 0.8314, 0.5029, 0.0132], ["C", 0.9998, 0.8343, 0.0136], ["C", 0.0016, 0.3346, 0.0127], ["Si", 0.1659, 0.6657, 0.0545], ["Si", 0.3328, 0.0001, 0.0551], ["Si", 0.1662, 0.1664, 0.0547], ["Si", 0.3325, 0.4996, 0.0543], ["Si", 0.5, 0.8329, 0.0548], ["Si", 0.5, 0.3334, 0.0553], ["Si", 0.6674, 0.6674, 0.0545], ["Si", 0.8341, 0.0007, 0.0538], ["Si", 0.6671, 0.1673, 0.0548], ["Si", 0.8332, 0.5011, 0.0543], ["Si", 0.9997, 0.8335, 0.0544], ["Si", 0.0005, 0.3335, 0.054], ["C", 0.1667, 0.5, 0.0682], ["C", 0.3333, 0.8333, 0.0682], ["C", 0.1667, 1.0, 0.0682], ["C", 0.3333, 0.3333, 0.0682], ["C", 0.5, 0.6667, 0.0682], ["C", 0.5, 0.1667, 0.0682], ["C", 0.6667, 0.5, 0.0682], ["C", 0.8333, 0.8333, 0.0682], ["C", 0.6667, 1.0, 0.0682], ["C", 0.8333, 0.3333, 0.0682], ["C", 0.0, 0.6667, 0.0682], ["C", 0.0, 0.1667, 0.0682], ["Si", 0.1667, 0.5, 0.1093], ["Si", 0.3333, 0.8333, 0.1093], ["Si", 0.1667, 1.0, 0.1093], ["Si", 0.3333, 0.3333, 0.1093], ["Si", 0.5, 0.6667, 0.1093], ["Si", 0.5, 0.1667, 0.1093], ["Si", 0.6667, 0.5, 0.1093], ["Si", 0.8333, 0.8333, 0.1093], ["Si", 0.6667, 1.0, 0.1093], ["Si", 0.8333, 0.3333, 0.1093], ["Si", 0.0, 0.6667, 0.1093], ["Si", 0.0, 0.1667, 0.1093], ["C", 0.1667, 0.6667, 0.123], ["C", 0.3333, 0.0, 0.123], ["C", 0.1667, 0.1667, 0.123], ["C", 0.3333, 0.5, 0.123], ["C", 0.5, 0.8333, 0.123], ["C", 0.5, 0.3333, 0.123], ["C", 0.6667, 0.6667, 0.123], ["C", 0.8333, 0.0, 0.123], ["C", 0.6667, 0.1667, 0.123], ["C", 0.8333, 0.5, 0.123], ["C", 0.0, 0.8333, 0.123], ["C", 0.0, 0.3333, 0.123], ["Si", 0.1667, 0.6667, 0.164], ["Si", 0.3333, 0.0, 0.164], ["Si", 0.1667, 0.1667, 0.164], ["Si", 0.3333, 0.5, 0.164], ["Si", 0.5, 0.8333, 0.164], ["Si", 0.5, 0.3333, 0.164], ["Si", 0.6667, 0.6667, 0.164], ["Si", 0.8333, 0.0, 0.164], ["Si", 0.6667, 0.1667, 0.164], ["Si", 0.8333, 0.5, 0.164], ["Si", 0.0, 0.8333, 0.164], ["Si", 0.0, 0.3333, 0.164], ["C", 1.0, 0.5, 0.1775], ["C", 0.1667, 0.8333, 0.1775], ["C", 0.0, 0.0, 0.1775], ["C", 0.1667, 0.3333, 0.1775], ["C", 0.3333, 0.6667, 0.1775], ["C", 0.3333, 0.1667, 0.1775], ["C", 0.5, 0.5, 0.1775], ["C", 0.6667, 0.8333, 0.1775], ["C", 0.5, 1.0, 0.1775], ["C", 0.6667, 0.3333, 0.1775], ["C", 0.8333, 0.6667, 0.1775], ["C", 0.8333, 0.1667, 0.1775], ["Si", 1.0, 0.5, 0.2186], ["Si", 0.1667, 0.8333, 0.2186], ["Si", 0.0, 0.0, 0.2186], ["Si", 0.1667, 0.3333, 0.2186], ["Si", 0.3333, 0.6667, 0.2186], ["Si", 0.3333, 0.1667, 0.2186], ["Si", 0.5, 0.5, 0.2186], ["Si", 0.6667, 0.8333, 0.2186], ["Si", 0.5, 1.0, 0.2186], ["Si", 0.6667, 0.3333, 0.2186], ["Si", 0.8333, 0.6667, 0.2186], ["Si", 0.8333, 0.1667, 0.2186], ["C", 0.1667, 0.6667, 0.2323], ["C", 0.3333, 0.0, 0.2323], ["C", 0.1667, 0.1667, 0.2323], ["C", 0.3333, 0.5, 0.2323], ["C", 0.5, 0.8333, 0.2323], ["C", 0.5, 0.3333, 0.2323], ["C", 0.6667, 0.6667, 0.2323], ["C", 0.8333, 0.0, 0.2323], ["C", 0.6667, 0.1667, 0.2323], ["C", 0.8333, 0.5, 0.2323], ["C", 0.0, 0.8333, 0.2323], ["C", 0.0, 0.3333, 0.2323], ["H", 0.1667, 0.6667, 0.2555], ["H", 0.3333, 0.0, 0.2555], ["H", 0.1667, 0.1667, 0.2555], ["H", 0.3333, 0.5, 0.2555], ["H", 0.5, 0.8333, 0.2555], ["H", 0.5, 0.3333, 0.2555], ["H", 0.6667, 0.6667, 0.2555], ["H", 0.8333, 0.0, 0.2555], ["H", 0.6667, 0.1667, 0.2555], ["H", 0.8333, 0.5, 0.2555], ["H", 0.0, 0.8333, 0.2555], ["H", 0.0, 0.3333, 0.2555], ["O", 0.8007, 0.2672, 0.7351], ["O", 0.3901, 0.8954, 0.9064], ["O", 0.3271, 0.8684, 0.6776], ["Ta", 0.728, 0.8083, 0.6701], ["O", 0.2241, 0.6639, 0.8556], ["O", 0.8467, 0.6649, 0.627], ["O", 0.0039, 0.2526, 0.6864], ["N", 0.1711, 0.8301, 0.9634], ["N", 0.7911, 0.3853, 0.6831], ["O", 0.3283, 0.4409, 0.7324], ["O", 0.1071, 0.8698, 0.8568], ["Ta", 0.8634, 0.559, 0.6597], ["O", 0.3683, 0.7663, 0.7444], ["O", 0.1329, 0.2886, 0.6311], ["Ti", 0.3923, 0.1843, 0.7725], ["O", 0.0371, 0.6936, 0.9093], ["Ta", 0.5306, 0.4656, 0.7387], ["Ta", 0.436, 0.2256, 0.8417], ["O", 0.3258, 0.1749, 0.6295], ["O", 0.4944, 0.4235, 0.7807], ["O", 0.0378, 0.6623, 0.6801], ["O", 0.1715, 0.0014, 0.92], ["Ta", 0.1899, 0.5202, 0.8236], ["N", 0.6303, 0.8633, 0.898], ["Ti", 0.3255, 0.0226, 0.6577], ["Ta", 0.6766, 0.2131, 0.66], ["O", 0.8832, 0.4719, 0.7768], ["O", 0.5841, 0.6663, 0.7507], ["O", 0.0684, 0.4783, 0.7279], ["Ta", 0.0073, 0.8161, 0.9365], ["O", 0.9681, 0.482, 0.9638], ["O", 0.0443, 0.6966, 0.7438], ["Ta", 0.4386, 0.3458, 0.6641], ["O", 0.656, 0.3367, 0.9652], ["O", 0.3378, 0.1754, 0.9662], ["Ti", 0.5511, 0.7929, 0.7332], ["O", 0.0983, 0.3791, 0.7933], ["O", 0.0992, 0.3715, 0.8521], ["O", 0.4696, 0.2601, 0.7382], ["Ta", 0.5679, 0.4185, 0.9347], ["O", 0.6025, 0.5898, 0.9146], ["Ta", 0.8263, 0.3375, 0.9372], ["O", 0.7311, 0.4268, 0.9161], ["Ti", 0.5531, 0.5551, 0.814], ["O", 0.2304, 0.1924, 0.7749], ["O", 0.6666, 0.1563, 0.9193], ["O", 0.1678, 0.666, 0.7969], ["Ta", 0.2091, 0.693, 0.6591], ["O", 0.8871, 0.9926, 0.6835], ["O", 0.3221, 0.6724, 0.6295], ["O", 0.8003, 0.1204, 0.8745], ["O", 0.3928, 0.2962, 0.9166], ["O", 0.0309, 0.0056, 0.9633], ["Ta", 0.0579, 0.9852, 0.8283], ["O", 0.8057, 0.1827, 0.6319], ["O", 0.6329, 0.7293, 0.8365], ["Ta", 0.3379, 0.844, 0.9455], ["O", 0.6891, 0.0831, 0.6869], ["O", 0.4954, 0.1464, 0.8718], ["O", 0.9104, 0.9622, 0.8539], ["O", 0.6902, 0.3651, 0.6298], ["O", 0.5765, 0.9594, 0.8484], ["Ta", 0.0709, 0.1337, 0.6612], ["Ta", 0.8349, 0.1327, 0.7157], ["Ta", 0.6987, 0.7826, 0.9265], ["O", 0.4941, 0.4779, 0.6319], ["O", 0.7815, 0.6664, 0.6778], ["O", 0.5106, 0.4933, 0.9665], ["O", 0.8269, 0.1924, 0.9639], ["O", 0.5267, 0.467, 0.695], ["O", 0.5248, 0.4295, 0.8429], ["O", 0.0132, 0.5371, 0.6316], ["Ta", 0.5752, 0.0365, 0.8884], ["O", 0.6605, 0.8333, 0.9637], ["Ta", 0.7061, 0.896, 0.8583], ["O", 0.3067, 0.9798, 0.7672], ["Ta", 0.8853, 0.4765, 0.7362], ["N", 0.6735, 0.8228, 0.6335], ["O", 0.9587, 0.372, 0.9072], ["Ta", 0.2007, 0.1746, 0.9357], ["N", 0.2377, 0.1488, 0.8377], ["O", 0.2424, 0.5631, 0.6825], ["O", 0.5, 0.0411, 0.6311], ["O", 0.4945, 0.1888, 0.8066], ["Ta", 0.221, 0.7815, 0.7628], ["Ta", 0.9201, 0.6261, 0.8039], ["O", 0.5695, 0.7664, 0.6951], ["O", 0.372, 0.5573, 0.8163], ["Ta", 0.1736, 0.4074, 0.7085], ["O", 0.8844, 0.8606, 0.9118], ["O", 0.9954, 0.0033, 0.6294], ["O", 0.7453, 0.6189, 0.8023], ["N", 0.9305, 0.5667, 0.8417], ["N", 0.484, 0.194, 0.6734], ["O", 0.1706, 0.3056, 0.9635], ["O", 0.0888, 0.2022, 0.9062], ["O", 0.7193, 0.9682, 0.7386], ["O", 0.9725, 0.062, 0.8005], ["N", 0.8448, 0.6948, 0.961], ["Ti", 0.9892, 0.2566, 0.8825], ["Ti", 0.0747, 0.2136, 0.7768], ["O", 0.3388, 0.6846, 0.9635], ["O", 0.1913, 0.8429, 0.6302], ["O", 0.2548, 0.3017, 0.6797], ["O", 0.0225, 0.2049, 0.7382], ["O", 0.1688, 0.0339, 0.6735], ["Ta", 0.0741, 0.693, 0.8683], ["O", 0.0399, 0.8343, 0.8013], ["O", 0.7327, 0.5186, 0.7347], ["O", 0.4877, 0.9909, 0.9662]]}, "structure_after_r2scan": {"lattice_angstrom": [[9.228, 5.328, 0.0], [-9.228, 5.328, 0.0], [0.0, 0.0, 46.07]], "sites_fractional": [["Si", 0.0037, 0.5068, 0.5952], ["Si", 0.1707, 0.8363, 0.5942], ["Si", 0.9984, 0.9997, 0.5936], ["Si", 0.1592, 0.3247, 0.5965], ["Si", 0.3339, 0.6681, 0.5942], ["Si", 0.3324, 0.1688, 0.594], ["Si", 0.5007, 0.4988, 0.596], ["Si", 0.6681, 0.8328, 0.5964], ["Si", 0.5017, 0.0077, 0.5958], ["Si", 0.6724, 0.341, 0.5944], ["Si", 0.836, 0.6684, 0.5924], ["Si", 0.8292, 0.1704, 0.5964], ["C", 0.1686, 0.6693, 0.5805], ["C", 0.3347, 0.0032, 0.5811], ["C", 0.1658, 0.1662, 0.5805], ["C", 0.3313, 0.4969, 0.5832], ["C", 0.5019, 0.8374, 0.5826], ["C", 0.5019, 0.3349, 0.5816], ["C", 0.6655, 0.6657, 0.5814], ["C", 0.8322, 0.0033, 0.5821], ["C", 0.6667, 0.171, 0.5812], ["C", 0.837, 0.5021, 0.5801], ["C", 0.003, 0.836, 0.5806], ["C", 0.9992, 0.3358, 0.5828], ["Si", 0.1666, 0.6669, 0.54], ["Si", 0.3336, 0.0005, 0.5402], ["Si", 0.1664, 0.1666, 0.54], ["Si", 0.3327, 0.4987, 0.5411], ["Si", 0.5007, 0.8346, 0.5409], ["Si", 0.5006, 0.3336, 0.5404], ["Si", 0.6657, 0.6661, 0.5404], ["Si", 0.8326, 0.0008, 0.5408], ["Si", 0.6666, 0.1673, 0.5404], ["Si", 0.834, 0.4997, 0.5397], ["Si", 0.001, 0.8341, 0.5399], ["Si", 0.9997, 0.3337, 0.541], ["C", 0.1667, 0.5, 0.5266], ["C", 0.3333, 0.8333, 0.5266], ["C", 0.1667, 1.0, 0.5266], ["C", 0.3333, 0.3333, 0.5266], ["C", 0.5, 0.6667, 0.5266], ["C", 0.5, 0.1667, 0.5266], ["C", 0.6667, 0.5, 0.5266], ["C", 0.8333, 0.8333, 0.5266], ["C", 0.6667, 1.0, 0.5266], ["C", 0.8333, 0.3333, 0.5266], ["C", 0.0, 0.6667, 0.5266], ["C", 0.0, 0.1667, 0.5266], ["Si", 0.1667, 0.5, 0.4855], ["Si", 0.3333, 0.8333, 0.4855], ["Si", 0.1667, 1.0, 0.4855], ["Si", 0.3333, 0.3333, 0.4855], ["Si", 0.5, 0.6667, 0.4855], ["Si", 0.5, 0.1667, 0.4855], ["Si", 0.6667, 0.5, 0.4855], ["Si", 0.8333, 0.8333, 0.4855], ["Si", 0.6667, 1.0, 0.4855], ["Si", 0.8333, 0.3333, 0.4855], ["Si", 0.0, 0.6667, 0.4855], ["Si", 0.0, 0.1667, 0.4855], ["C", 0.1667, 0.6667, 0.4718], ["C", 0.3333, 0.0, 0.4718], ["C", 0.1667, 0.1667, 0.4718], ["C", 0.3333, 0.5, 0.4718], ["C", 0.5, 0.8333, 0.4718], ["C", 0.5, 0.3333, 0.4718], ["C", 0.6667, 0.6667, 0.4718], ["C", 0.8333, 0.0, 0.4718], ["C", 0.6667, 0.1667, 0.4718], ["C", 0.8333, 0.5, 0.4718], ["C", 0.0, 0.8333, 0.4718], ["C", 0.0, 0.3333, 0.4718], ["Si", 0.1667, 0.6667, 0.4309], ["Si", 0.3333, 0.0, 0.4309], ["Si", 0.1667, 0.1667, 0.4309], ["Si", 0.3333, 0.5, 0.4309], ["Si", 0.5, 0.8333, 0.4309], ["Si", 0.5, 0.3333, 0.4309], ["Si", 0.6667, 0.6667, 0.4309], ["Si", 0.8333, 0.0, 0.4309], ["Si", 0.6667, 0.1667, 0.4309], ["Si", 0.8333, 0.5, 0.4309], ["Si", 0.0, 0.8333, 0.4309], ["Si", 0.0, 0.3333, 0.4309], ["C", 1.0, 0.5, 0.4173], ["C", 0.1667, 0.8333, 0.4173], ["C", 0.0, 0.0, 0.4173], ["C", 0.1667, 0.3333, 0.4173], ["C", 0.3333, 0.6667, 0.4173], ["C", 0.3333, 0.1667, 0.4173], ["C", 0.5, 0.5, 0.4173], ["C", 0.6667, 0.8333, 0.4173], ["C", 0.5, 1.0, 0.4173], ["C", 0.6667, 0.3333, 0.4173], ["C", 0.8333, 0.6667, 0.4173], ["C", 0.8333, 0.1667, 0.4173], ["Si", 1.0, 0.5, 0.3762], ["Si", 0.1667, 0.8333, 0.3762], ["Si", 0.0, 0.0, 0.3762], ["Si", 0.1667, 0.3333, 0.3762], ["Si", 0.3333, 0.6667, 0.3762], ["Si", 0.3333, 0.1667, 0.3762], ["Si", 0.5, 0.5, 0.3762], ["Si", 0.6667, 0.8333, 0.3762], ["Si", 0.5, 1.0, 0.3762], ["Si", 0.6667, 0.3333, 0.3762], ["Si", 0.8333, 0.6667, 0.3762], ["Si", 0.8333, 0.1667, 0.3762], ["C", 0.1667, 0.6667, 0.3625], ["C", 0.3333, 0.0, 0.3625], ["C", 0.1667, 0.1667, 0.3625], ["C", 0.3333, 0.5, 0.3625], ["C", 0.5, 0.8333, 0.3625], ["C", 0.5, 0.3333, 0.3625], ["C", 0.6667, 0.6667, 0.3625], ["C", 0.8333, 0.0, 0.3625], ["C", 0.6667, 0.1667, 0.3625], ["C", 0.8333, 0.5, 0.3625], ["C", 0.0, 0.8333, 0.3625], ["C", 0.0, 0.3333, 0.3625], ["H", 0.1667, 0.6667, 0.3393], ["H", 0.3333, 0.0, 0.3393], ["H", 0.1667, 0.1667, 0.3393], ["H", 0.3333, 0.5, 0.3393], ["H", 0.5, 0.8333, 0.3393], ["H", 0.5, 0.3333, 0.3393], ["H", 0.6667, 0.6667, 0.3393], ["H", 0.8333, 0.0, 0.3393], ["H", 0.6667, 0.1667, 0.3393], ["H", 0.8333, 0.5, 0.3393], ["H", 0.0, 0.8333, 0.3393], ["H", 0.0, 0.3333, 0.3393], ["Si", 0.993, 0.4959, 0.9981], ["Si", 0.1646, 0.8327, 0.9999], ["Si", 0.0048, 0.0018, 0.9993], ["Si", 0.1668, 0.3292, 0.999], ["Si", 0.332, 0.6649, 0.0005], ["Si", 0.3366, 0.1713, 0.0005], ["Si", 0.5038, 0.5017, 0.0014], ["Si", 0.6641, 0.8326, 0.0006], ["Si", 0.4989, 0.0002, 0.0021], ["Si", 0.6642, 0.333, 0.0015], ["Si", 0.8324, 0.6731, 0.9976], ["Si", 0.8328, 0.1699, 0.9988], ["C", 0.1631, 0.6633, 0.0126], ["C", 0.3321, 0.0012, 0.0136], ["C", 0.1681, 0.1666, 0.0141], ["C", 0.3333, 0.499, 0.0126], ["C", 0.498, 0.8327, 0.0143], ["C", 0.5007, 0.3346, 0.0148], ["C", 0.6676, 0.6691, 0.0141], ["C", 0.8346, 0.002, 0.0117], ["C", 0.6662, 0.1666, 0.0139], ["C", 0.8316, 0.503, 0.0125], ["C", 0.9998, 0.834, 0.0133], ["C", 0.0011, 0.3341, 0.0125], ["Si", 0.1653, 0.6654, 0.0542], ["Si", 0.3325, 0.0002, 0.0547], ["Si", 0.1667, 0.1663, 0.0547], ["Si", 0.3329, 0.4996, 0.0544], ["Si", 0.4995, 0.8328, 0.055], ["Si", 0.5, 0.3334, 0.0553], ["Si", 0.6674, 0.667, 0.0547], ["Si", 0.834, 0.0007, 0.0539], ["Si", 0.6667, 0.1666, 0.0549], ["Si", 0.8333, 0.5013, 0.054], ["Si", 0.9998, 0.8331, 0.0543], ["Si", 0.0004, 0.3336, 0.054], ["C", 0.1667, 0.5, 0.0682], ["C", 0.3333, 0.8333, 0.0682], ["C", 0.1667, 1.0, 0.0682], ["C", 0.3333, 0.3333, 0.0682], ["C", 0.5, 0.6667, 0.0682], ["C", 0.5, 0.1667, 0.0682], ["C", 0.6667, 0.5, 0.0682], ["C", 0.8333, 0.8333, 0.0682], ["C", 0.6667, 1.0, 0.0682], ["C", 0.8333, 0.3333, 0.0682], ["C", 0.0, 0.6667, 0.0682], ["C", 0.0, 0.1667, 0.0682], ["Si", 0.1667, 0.5, 0.1093], ["Si", 0.3333, 0.8333, 0.1093], ["Si", 0.1667, 1.0, 0.1093], ["Si", 0.3333, 0.3333, 0.1093], ["Si", 0.5, 0.6667, 0.1093], ["Si", 0.5, 0.1667, 0.1093], ["Si", 0.6667, 0.5, 0.1093], ["Si", 0.8333, 0.8333, 0.1093], ["Si", 0.6667, 1.0, 0.1093], ["Si", 0.8333, 0.3333, 0.1093], ["Si", 0.0, 0.6667, 0.1093], ["Si", 0.0, 0.1667, 0.1093], ["C", 0.1667, 0.6667, 0.123], ["C", 0.3333, 0.0, 0.123], ["C", 0.1667, 0.1667, 0.123], ["C", 0.3333, 0.5, 0.123], ["C", 0.5, 0.8333, 0.123], ["C", 0.5, 0.3333, 0.123], ["C", 0.6667, 0.6667, 0.123], ["C", 0.8333, 0.0, 0.123], ["C", 0.6667, 0.1667, 0.123], ["C", 0.8333, 0.5, 0.123], ["C", 0.0, 0.8333, 0.123], ["C", 0.0, 0.3333, 0.123], ["Si", 0.1667, 0.6667, 0.164], ["Si", 0.3333, 0.0, 0.164], ["Si", 0.1667, 0.1667, 0.164], ["Si", 0.3333, 0.5, 0.164], ["Si", 0.5, 0.8333, 0.164], ["Si", 0.5, 0.3333, 0.164], ["Si", 0.6667, 0.6667, 0.164], ["Si", 0.8333, 0.0, 0.164], ["Si", 0.6667, 0.1667, 0.164], ["Si", 0.8333, 0.5, 0.164], ["Si", 0.0, 0.8333, 0.164], ["Si", 0.0, 0.3333, 0.164], ["C", 1.0, 0.5, 0.1775], ["C", 0.1667, 0.8333, 0.1775], ["C", 0.0, 0.0, 0.1775], ["C", 0.1667, 0.3333, 0.1775], ["C", 0.3333, 0.6667, 0.1775], ["C", 0.3333, 0.1667, 0.1775], ["C", 0.5, 0.5, 0.1775], ["C", 0.6667, 0.8333, 0.1775], ["C", 0.5, 1.0, 0.1775], ["C", 0.6667, 0.3333, 0.1775], ["C", 0.8333, 0.6667, 0.1775], ["C", 0.8333, 0.1667, 0.1775], ["Si", 1.0, 0.5, 0.2186], ["Si", 0.1667, 0.8333, 0.2186], ["Si", 0.0, 0.0, 0.2186], ["Si", 0.1667, 0.3333, 0.2186], ["Si", 0.3333, 0.6667, 0.2186], ["Si", 0.3333, 0.1667, 0.2186], ["Si", 0.5, 0.5, 0.2186], ["Si", 0.6667, 0.8333, 0.2186], ["Si", 0.5, 1.0, 0.2186], ["Si", 0.6667, 0.3333, 0.2186], ["Si", 0.8333, 0.6667, 0.2186], ["Si", 0.8333, 0.1667, 0.2186], ["C", 0.1667, 0.6667, 0.2323], ["C", 0.3333, 0.0, 0.2323], ["C", 0.1667, 0.1667, 0.2323], ["C", 0.3333, 0.5, 0.2323], ["C", 0.5, 0.8333, 0.2323], ["C", 0.5, 0.3333, 0.2323], ["C", 0.6667, 0.6667, 0.2323], ["C", 0.8333, 0.0, 0.2323], ["C", 0.6667, 0.1667, 0.2323], ["C", 0.8333, 0.5, 0.2323], ["C", 0.0, 0.8333, 0.2323], ["C", 0.0, 0.3333, 0.2323], ["H", 0.1667, 0.6667, 0.2555], ["H", 0.3333, 0.0, 0.2555], ["H", 0.1667, 0.1667, 0.2555], ["H", 0.3333, 0.5, 0.2555], ["H", 0.5, 0.8333, 0.2555], ["H", 0.5, 0.3333, 0.2555], ["H", 0.6667, 0.6667, 0.2555], ["H", 0.8333, 0.0, 0.2555], ["H", 0.6667, 0.1667, 0.2555], ["H", 0.8333, 0.5, 0.2555], ["H", 0.0, 0.8333, 0.2555], ["H", 0.0, 0.3333, 0.2555], ["O", 0.79, 0.2337, 0.7334], ["O", 0.3908, 0.8823, 0.9068], ["O", 0.3276, 0.8623, 0.6774], ["Ta", 0.7186, 0.7969, 0.6695], ["O", 0.2137, 0.6134, 0.8605], ["O", 0.8518, 0.6651, 0.6269], ["O", 0.0092, 0.2354, 0.6884], ["N", 0.1689, 0.829, 0.962], ["N", 0.7974, 0.3803, 0.6849], ["O", 0.3232, 0.4176, 0.7324], ["O", 0.0387, 0.7494, 0.8542], ["Ta", 0.86, 0.5534, 0.6589], ["O", 0.3442, 0.7275, 0.744], ["O", 0.1301, 0.282, 0.6312], ["Ti", 0.3748, 0.1282, 0.77], ["O", 0.0318, 0.6719, 0.9111], ["Ta", 0.5268, 0.4483, 0.7403], ["Ta", 0.4285, 0.1586, 0.8384], ["O", 0.3273, 0.1723, 0.6299], ["O", 0.5106, 0.4435, 0.7821], ["O", 0.0339, 0.6594, 0.6789], ["O", 0.1455, 0.991, 0.9179], ["Ta", 0.1685, 0.4678, 0.8252], ["N", 0.6266, 0.8335, 0.9056], ["Ti", 0.3284, 0.0171, 0.6578], ["Ta", 0.678, 0.2013, 0.6602], ["O", 0.8601, 0.4245, 0.7737], ["O", 0.5836, 0.6531, 0.7444], ["O", 0.0572, 0.4358, 0.7288], ["Ta", 0.0046, 0.8038, 0.9327], ["O", 0.9605, 0.475, 0.9625], ["O", 0.0302, 0.6502, 0.7389], ["Ta", 0.4455, 0.3422, 0.6634], ["O", 0.6544, 0.3244, 0.9654], ["O", 0.3526, 0.1943, 0.9647], ["Ti", 0.5281, 0.7678, 0.7297], ["O", 0.0765, 0.313, 0.7979], ["O", 0.1063, 0.3205, 0.855], ["O", 0.464, 0.2391, 0.7399], ["Ta", 0.5312, 0.3759, 0.9359], ["O", 0.5751, 0.5466, 0.9147], ["Ta", 0.8134, 0.326, 0.9366], ["O", 0.6931, 0.3878, 0.9157], ["Ti", 0.5366, 0.5073, 0.8204], ["O", 0.2474, 0.1863, 0.7774], ["O", 0.6839, 0.1404, 0.917], ["O", 0.1566, 0.6041, 0.7954], ["Ta", 0.2071, 0.6892, 0.6584], ["O", 0.8829, 0.977, 0.6831], ["O", 0.3222, 0.6691, 0.6295], ["O", 0.8074, 0.0796, 0.8755], ["O", 0.3595, 0.2737, 0.9146], ["O", 0.0307, 0.0076, 0.9637], ["Ta", 0.0392, 0.896, 0.8259], ["O", 0.8079, 0.1806, 0.6316], ["O", 0.6272, 0.6641, 0.8475], ["Ta", 0.3364, 0.8351, 0.9454], ["O", 0.6947, 0.0751, 0.6856], ["O", 0.5143, 0.098, 0.8663], ["O", 0.9104, 0.9129, 0.8515], ["O", 0.6943, 0.3648, 0.6309], ["O", 0.5916, 0.8974, 0.8528], ["Ta", 0.0735, 0.1252, 0.6607], ["Ta", 0.8334, 0.1007, 0.7166], ["Ta", 0.6822, 0.7275, 0.9333], ["O", 0.4983, 0.4796, 0.6319], ["O", 0.7714, 0.6528, 0.677], ["O", 0.5232, 0.5038, 0.9659], ["O", 0.8249, 0.1898, 0.9637], ["O", 0.5253, 0.4517, 0.6958], ["O", 0.4713, 0.35, 0.8438], ["O", 0.0139, 0.5335, 0.6314], ["Ta", 0.5868, 0.994, 0.8894], ["O", 0.6476, 0.8196, 0.9655], ["Ta", 0.719, 0.8383, 0.867], ["O", 0.275, 0.9312, 0.7642], ["Ta", 0.8684, 0.4398, 0.7299], ["N", 0.6753, 0.8197, 0.6329], ["O", 0.9453, 0.3881, 0.9015], ["Ta", 0.1784, 0.166, 0.9366], ["N", 0.2292, 0.0389, 0.8342], ["O", 0.2395, 0.5605, 0.6827], ["O", 0.5047, 0.0387, 0.6313], ["O", 0.4979, 0.1576, 0.8016], ["Ta", 0.1889, 0.7289, 0.7628], ["Ta", 0.9017, 0.5433, 0.8056], ["O", 0.5492, 0.7505, 0.6914], ["O", 0.3592, 0.5186, 0.8202], ["Ta", 0.1806, 0.4007, 0.7067], ["O", 0.8512, 0.8058, 0.9081], ["O", 0.9959, 0.996, 0.6292], ["O", 0.7365, 0.5437, 0.8152], ["N", 0.9464, 0.4616, 0.839], ["N", 0.4884, 0.1879, 0.6734], ["O", 0.1717, 0.3078, 0.964], ["O", 0.0568, 0.194, 0.9115], ["O", 0.6936, 0.9401, 0.7371], ["O", 0.9813, 0.988, 0.7967], ["N", 0.8364, 0.7007, 0.9601], ["Ti", 0.9739, 0.2423, 0.8832], ["Ti", 0.0674, 0.1598, 0.7783], ["O", 0.3342, 0.6767, 0.964], ["O", 0.1931, 0.8411, 0.63], ["O", 0.2601, 0.2977, 0.6782], ["O", 0.9983, 0.1423, 0.7412], ["O", 0.1717, 0.0283, 0.6738], ["Ta", 0.0399, 0.5923, 0.8713], ["O", 0.025, 0.7501, 0.7965], ["O", 0.7242, 0.493, 0.7351], ["O", 0.4837, 0.9857, 0.9659]]}, "definitions": "The barrier for holes is the channel's valence edge less the insulator's, and that for electrons is the insulator's conduction edge less the channel's. By our own rule, the glass's valence edge passes over one filled level for every 20 anions, which in oxides usually puts it 0.2 to 0.7 eV under the highest, and with nitrogen can put it further. Its conduction edge passes over up to as many empty levels that are spread over fewer than ten atoms.", "run_times": ["r²SCAN and HSE06 on the channel's crystal (8 atoms): 8 s on 16 vCPUs (Intel Xeon).", "melt, quench and vibrations of the glass with PET-MAD, 6 runs (99 atoms): 1,449 to 2,530 s each on 4 vCPUs (AMD EPYC, Intel Xeon).", "r²SCAN relaxation of the glass in the DFT code, 6 runs (99 atoms): 272 to 1,160 s each on 16 vCPUs (AMD EPYC, Intel Xeon).", "levels of the glass in the DFT code, once with HSE06 and twice with dielectric-dependent PBE0, 6 runs (99 atoms): 320 to 517 s each on 16 vCPUs (AMD EPYC, Intel Xeon).", "melt and quench of the insulator on the channel with PET-MAD, 10 runs (278 atoms): 776 to 1,939 s each on 16 vCPUs (AMD EPYC, Intel Xeon).", "r²SCAN relaxation of the stack in the DFT code, 10 runs (374 atoms): 213 to 686 s each on 16 vCPUs (AMD EPYC, Intel Xeon)."]}